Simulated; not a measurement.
{"formula": "Li3AmP2", "space_group": "P-3m1", "property": "electric field gradients and quadrupole couplings", "method": {"name": "r²SCAN", "program": "dft", "known_error": "In our tests on 74 crystals, none a known magnet or with a U, 83 quadrupole couplings lay typically 10% from the measured ones, but small ones can be far off, and in four salts with nearly degenerate d orbitals Fe's Mössbauer splittings were mostly 1.6 to 3 times too large."}, "notes": ["The gradients are for atoms at rest. Vzz is the tensor's principal value of largest size. A coupling is the size of eQVzz/h, for the isotope's tabulated quadrupole moment Q (Stone, IAEA, INDC(NDS)-0833, 2021). A site's number counts its element's sites in the structure's order.", "Spin–orbit coupling is left out, which can move the gradients at and beside Am. In our tests it moved some heavy elements' by next to nothing, and Bi's in Bi₂Se₃ by over half.", "The gradients are those of the magnetic state, whose order, uneven filling of the orbitals or slight distortion can give a site a gradient or an asymmetry that the structure's symmetry forbids. Where it makes a site's atoms differ, the largest is given. An NQR line leaves out the hyperfine field of that order, which would split it.", "The remaining notes are on the crystal's structure and ground state.", "Nearly all the compounds of Am from which the hull is built are copies of like elements' compounds, so a missing competing phase is likelier than usual.", "A partly filled 5f shell has several states in r²SCAN, and a calculation can end in one that is up to 0.1 eV per atom above the lowest, with another gap and another ranking of the magnetic orders. In our tests, r²SCAN's volumes for metals with moments on americium ran from 4 to 15% too large. In our tests against measurement, r²SCAN bound trivalent americium too weakly, by about 0.8 eV for each Am atom, and tetravalent by 0.4. So it can make americium divalent where it really isn't.", "The ground state's moments on americium are the spins alone, without the orbital moments that spin–orbit coupling brings. In trivalent americium, the usual kind, the orbital moment cancels the spin, so americium may really have no moment.", "DFT can miss strong correlation in the 5f bands of americium, so the real states at the Fermi level may be quite different.", "r²SCAN can give a metal moments that are too large, or that the real one lacks, and can choose the wrong order."], "caution": "Some of these results are doubtful; see the notes after them.", "values": {"sites": {"Li1": {"Vzz_1e21_V_per_m2": -0.04}, "Li2": {"Vzz_1e21_V_per_m2": 0.02}, "Am": {"Vzz_1e21_V_per_m2": null}, "P": {"Vzz_1e21_V_per_m2": 1.03, "asymmetry": 0.0}}}, "structure": {"cell": {"a": 4.158, "c": 6.681}, "sites": [["Li", "1a", 0, 0, 0], ["Li", "2d", "1/3", "2/3", 0.1439], ["Am", "1b", 0, 0, 0.5], ["P", "2d", "1/3", "2/3", 0.754]], "relaxed_in": "r²SCAN", "starting_structure": "a guess, made by putting other elements into another crystal's structure, with its cell estimated from like compounds, by learned potentials and a fit to DFT's volumes"}, "ground_state": {"method": "r²SCAN", "program": "dft", "energy_above_hull_meV_per_atom": 0, "magnetic_order": "antiferromagnetic", "kind_of_order_is_decided_in_this_method": false}, "notes_on_the_results": {"notes": ["In 10²¹ V/m², Vzz comes out as +0.63 (asymmetry 0.00) at Am. That isn't given as a value, since the f shell may be partly filled, and this calculation can't be relied on for which of its orbitals are filled.", "At P, a coarser mesh of k-points may change the gradient by up to a quarter, or by 0.04 × 10²¹ V/m² where it is small.", "At Li1 the asymmetry comes out as 0.00, with Vzz along c, and 7Li's coupling and highest NQR line as 0.038 and 0.019 MHz. Only Vzz is given as a value, and it shows only that the gradient is near zero, since in a metal so small a one may be mostly the k-mesh's noise.", "At Li2 the asymmetry comes out as 0.00, with Vzz along c (towards a neighbouring P), and 7Li's coupling and highest NQR line as 0.022 and 0.011 MHz. Only Vzz is given as a value, and it shows only that the gradient is near zero, since in a metal so small a one may be mostly the k-mesh's noise.", "The remaining notes are on the crystal's structure and ground state.", "The magnetic order is undecided, since the lowest states are too close to rank with confidence."]}, "run_times": {"this_property": ["r²SCAN single point with electric field gradients, 2 runs (12 atoms, spin-polarised): 19 s (576 k-points) and 30 s (900 k-points) on 16 vCPUs (Intel Xeon)."]}}